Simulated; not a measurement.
{"formula": "CuAsS", "space_group": "Pnma", "property": "vacancy", "of": {"defect": "As vacancy", "charge": 0}, "method": {"name": "r²SCAN supercell, relaxed in a fixed cell", "program": "dft", "known_error": "In 25 pure metals the vacancy's energy was 0.3 eV from the measured one on average and up to 1.1 eV off; no alloy or metallic compound was checked, and of magnetic compounds only two oxides, whose O vacancies were 0.3 and 0.9 eV too high."}, "notes": ["The remaining notes are on the crystal's structure and ground state.", "r²SCAN puts Cu's and Ag's filled d levels too high, so such a compound's gap is typically 0.6 to 1.1 eV too narrow, and can close."], "values": {"formation_energy_with_its_atom_put_in_its_element_eV": null, "element_as": null, "change_of_net_moment_muB": null}, "structure": {"cell": {"a": 11.34, "b": 3.77, "c": 5.41}, "sites": [["Cu", "4c", 0.1741, 0.25, 0.0672], ["As", "4c", 0.0134, 0.25, 0.3487], ["S", "4c", 0.3318, 0.25, 0.3273]], "relaxed_in": "r²SCAN", "starting_structure": "a measured one from the Crystallography Open Database"}, "ground_state": {"method": "r²SCAN", "program": "dft", "energy_above_hull_meV_per_atom": 0, "magnetic_order": "none"}, "notes_on_the_results": {"notes": ["Its energy isn't settled. The electrons or holes that it frees crowd the bands of so small a supercell, which can make its energy far too high. In a supercell of 48 atoms that repeats every 9.3 Å, the calculation gave 1.31 eV for the vacancy, against black As (space group Cmce, not its usual form). A lone vacancy's energy in this crystal may be very different, so nothing here counts as a value. A learned potential (PET-OMat) gave DFT its first guess."]}, "run_times": {"this_property": ["The learned potential PET-OMat, relaxations of a supercell with a vacancy (47 atoms, 1 defect position): 33 s on 16 vCPUs (AMD EPYC).", "r²SCAN relaxation in a fixed cell, 4 runs (16 k-points): from 37 s to 47 s (both of those: 47 atoms, 5 steps) on 16 vCPUs, summing to 2.9 min.", "r²SCAN single point, 9 runs: from 18 s (12 atoms, 720 k-points) to 2.4 min (47 atoms, 180 k-points) on 16 vCPUs, summing to 8.1 min.", "r²SCAN single point (12 atoms, 64 k-points): 10 s on 4 vCPUs (AMD EPYC).", "Together these used 3.1 vCPU-hours.", "Its runs, timed or not, include those on the perfect crystal, but not any shared ones behind its element's energy."]}}